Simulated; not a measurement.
{"formula": "Sc2TiSnN", "space_group": "P4/mmm", "property": "a calculation that gave no result", "of": {"calculation": "magnetocrystalline anisotropy", "settings": {"functional": "r2SCAN", "self-consistent": false}}, "method": {"name": "magnetocrystalline anisotropy, for the crystal as relaxed in r²SCAN", "program": "dft"}, "notes": ["The remaining notes are on the crystal's structure and ground state.", "r²SCAN can give a metal moments that are too large, or that the real one lacks, and can choose the wrong order."], "structure": {"cell": {"a": 4.509, "c": 4.122}, "sites": [["Sc", "2e", 0, 0.5, 0.5], ["Ti", "1a", 0, 0, 0], ["Sn", "1c", 0.5, 0.5, 0], ["N", "1b", 0, 0, 0.5]], "relaxed_in": "r²SCAN", "starting_structure": "a calculated one from the Alexandria database"}, "ground_state": {"method": "r²SCAN", "program": "dft", "energy_above_hull_meV_per_atom": 63, "magnetic_order": "antiferromagnetic"}, "notes_on_the_results": {"notes": ["The anisotropy is not settled, since the spins' response to spin–orbit coupling could not be solved."]}, "run_times": {"this_calculation": ["r²SCAN single point with force-theorem magnetic anisotropy, stopped by an error (10 atoms, 6×6×6 k-mesh, spin-polarised): 20 s on 16 vCPUs (AMD EPYC)."]}}